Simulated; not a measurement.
{"formula": "Ca2NiRh4B4", "space_group": "Fmmm", "property": "plasma frequency and Fermi velocity", "method": {"name": "r²SCAN", "program": "The DFT code and BoltzTraP2 26.3.1", "known_error": "In our tests on 28 metals, its plasma frequencies missed the measured ones by 13% in the median and were mostly too high, most of all in the magnets Fe and FeSn, at 1.7 and 2.6 times the measured."}, "notes": ["BoltzTraP2 interpolated the bands from 251 irreducible k-points. The sums over the Fermi surface are at 300 K, without spin–orbit coupling. The plasma frequency is Drude's, unscreened. All electrons are taken to have one mean free path λ, which isn't calculated. Correlations that make electrons heavier are left out."], "values": {"plasma_frequency_eV": 2.12, "rms_fermi_velocity_1e5_m_per_s": 4.75, "resistivity_times_mean_free_path_1e-16_ohm_m2": 54.3, "lowest_plasma_frequency_eV": 2.03, "highest_plasma_frequency_eV": 2.23, "resistivity_times_mean_free_path_along_best_axis_1e-16_ohm_m2": 47.5, "resistivity_times_mean_free_path_along_worst_axis_1e-16_ohm_m2": 63.3}, "structure": {"cell": {"a": 5.484, "b": 9.314, "c": 11.225}, "sites": [["Ca", "8i", 0, 0, 0.3596], ["Ni", "4a", 0, 0, 0], ["Rh", "8e", 0.25, 0.25, 0], ["Rh", "8f", 0.25, 0.25, 0.25], ["B", "16m", 0, 0.1554, 0.1294]], "relaxed_in": "r²SCAN", "starting_structure": "a calculated one, made by putting other elements into a structure from the Materials Project or the Crystallography Open Database and relaxing it with the learned potential PET-OMat"}, "ground_state": {"method": "r²SCAN", "program": "dft", "energy_above_hull_meV_per_atom": 5, "magnetic_order": "none"}, "notes_on_the_results": {"notes": ["The plasma frequency is 2.23 eV along a, 2.08 along c and 2.03 along b, with a root mean square of 2.12. On their own k-mesh, these sums have 0.099 states per eV and atom at the Fermi level.", "The resistivity times λ is 47.5 × 10⁻¹⁶ Ω m² along a, 54.6 along b and 63.3 along c, with a harmonic mean of 54.3."]}, "run_times": {"this_property": ["r²SCAN single point with band energies, 3 runs (11 atoms, 360 k-points): from 8 s (bands at 96 k-points) to 13 s (bands at 320 k-points) on 16 vCPUs (AMD EPYC), summing to 32 s.", "BoltzTraP2, band interpolation and Boltzmann transport, 2 runs (11 atoms): 4 s (4 bands, 96 irreducible k-points) and 4 s (6 bands, 251 irreducible k-points) on 4 vCPUs (AMD EPYC).", "Together these used 9.1 vCPU-minutes."]}}